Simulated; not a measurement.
{"formula": "Li2MnHf2Se6", "space_group": "C2/m", "property": "Bader charges", "method": {"name": "r²SCAN, with Bader's analysis of the density", "program": "our DFT code", "known_error": "In our tests on over 100 crystals, our DFT code's and VASP's mean charges of an element differed by 0.01 e in the median, and by about 0.3 e at most, in perchlorates, where our DFT code's match a calculation with all the electrons."}, "notes": ["A Bader charge is not an oxidation state: in a salt it's usually smaller, and in an alloy it also counts how the atoms share the space.", "Our own script averages the atoms' charges, and gives any maximum of the density on a bond between two like atoms of a non-metal or metalloid to those atoms.", "The values leave out spin–orbit coupling.", "The remaining notes are on the crystal's structure and ground state.", "r²SCAN can choose the wrong magnetic order, or give one to a crystal that really has none."], "caution": "The crystal's structure or ground state is in some doubt; see the notes after the results.", "structure": {"cell": {"a": 6.575, "b": 11.53, "c": 6.821, "beta": 108.74}, "sites": [["Li", "4g", 0, 0.1675, 0], ["Mn", "2c", 0, 0, 0.5], ["Hf", "4h", 0, 0.3339, 0.5], ["Se", "4i", 0.2569, 0, 0.2631], ["Se", "8j", 0.2488, 0.1713, 0.7392]], "relaxed_in": "r²SCAN", "starting_structure": "a calculated one from the Alexandria database"}, "values": {"mean_charges_e": {"Li": 0.91, "Mn": 1.2, "Hf": 2.13, "Se": -1.21}, "mean_basin_volumes_Å3": {"Li": 3.9, "Mn": 12.4, "Hf": 13.1, "Se": 33.0}}, "ground_state": {"method": "r²SCAN", "program": "our DFT code", "energy_above_hull_meV_per_atom": 15, "magnetic_order": "antiferromagnetic"}, "notes_on_the_results": {"notes": ["The remaining notes are on the crystal's structure and ground state.", "Without a U, the gap in r²SCAN of a compound with moments on an open d shell can be several times too narrow."]}, "run_times": {"this_property": ["Our DFT code, r²SCAN single point with Bader charges (22 atoms, 90 k-points, spin-polarised): 1.9 min on 16 vCPUs (Intel Xeon)."]}}